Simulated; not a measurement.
{"property": "capture of carriers at a defect's level", "host": "α-quartz SiO₂", "formula": "SiO2", "space_group": "P3_221", "defect": "an interstitial Ir", "symbol": "Ir_i", "level": "(+1/0)", "series": ["Capture at the levels of Ir_i in α-quartz SiO₂", "Capture at the (+1/0) level of Ir_i in α-quartz SiO₂, alone and with a neighbouring defect", "Capture at the (+1/0) level of interstitials in α-quartz SiO₂", "Capture at the (+1/0) level of interstitial Ir, in several hosts"], "method": "Every value is calculated by DFT, and not measured, in our plane-wave PAW DFT code. Each is under its method's name: the screened hybrid HSE06; DD-r²SCAN, which is r²SCAN with a share of 1/ε∞ = 0.417 of unscreened exact exchange; the middle-range hybrid HISS; or plain r²SCAN, whose gap is too narrow. The cell has 144 sites, on r²SCAN's lattice, with one mean-value k-point and smooth cutoffs centred on 510 eV (HSE06 and HISS) and 570 eV (DD-r²SCAN and r²SCAN). Each charge's start came from a search of many sites, shapes and spins in r²SCAN and HSE06. HSE06 relaxed those starts. To find two states that a downhill path joins, one charge's structure is then given the other charge and relaxed. Each method relaxed both states at those spins, and followed each along the line through the minima, with closed shells kept unpolarised. Lower electronic states were searched for at both minima's structures, and not at the other points. The points take a looser SCF tolerance than the default, which moved a test's energy by under 0.2 meV. Where the carrier leaves its orbital on the defect, the difference of the two curves is extended as a straight line. Levels have Kumagai and Oba's correction (Phys. Rev. B 89, 195205), and count from that method's own band edges. The ions beyond the cell are added, as a second vibration that a point charge displaces, to the relaxation energies, Huang–Rhys factors, light, barriers and cross-sections. Cross-sections follow Alkauskas, Yan and Van de Walle (Phys. Rev. B 90, 075202), on each method's anharmonic curves. All take HSE06's electron–phonon coupling with the bands within 26 meV of the edge, uncorrected for the cell's charge, and a point charge's Sommerfeld factor at HSE06's harmonic mean mass. That analysis is by our own code. There is no spin–orbit coupling, dispersion term, vibrational entropy or narrowing of the gap by vibrations.", "lab_check": {"result": "This kind missed most of the marks that were set before it was compared with measurements. Only its levels passed. The figures are HSE06's, mostly for Si, Ge and GaN, and no gate oxide or silicon nitride was checked.", "levels": "Passed in HSE06 and DD-r²SCAN, and missed in the other two. 55 of 57 were found, and missed by 0.13 eV on average (10% of the gap), and by up to 0.67. DD-r²SCAN's missed by 0.13, HISS's by 0.18 and r²SCAN's by 0.28. Differences within a host missed by 0.14 eV, which is 90% of their mean size, though those over 0.2 eV had the right sign in 93% of pairs. The only three in oxides (Ga₂O₃ and ZnO) were all about 0.4 eV too shallow (34 to 71% of their depth). HSE06's gaps of GaN and AlN are 8% too narrow, and the other hybrids' 5 to 16% too wide. Oxides' gaps may be further off.", "relaxation_energies": "Missed. 20 were too large by 0.17 eV on average (53% of the measured mean), as an offset and not a factor, and the other hybrids' were larger still. In GaN about 0.07 eV of that comes from how the measured ones are defined. Changes within a host were good to 28%, and those over 0.1 eV had the right sign in 96% of pairs. Ten phonon energies were 37% too low, largely as they leave out the ions beyond the cell.", "light": "Missed. All 16 energies were too low, by 0.45 eV on average (17%; DD-r²SCAN's missed by 12% and HISS's by 11%) and by up to 1.3 in ZnO, though changes over 0.2 eV within a host all had the right sign. Ten widths in GaN were within 11% on average, but their order was unreliable.", "cross_sections": "Missed badly. 30 of 44 got a value. The 16 that release under three times their relaxation energy were off by a median factor of 10, and by up to 10⁵. The other 14 were off by a median factor of about 6,000, and by up to 10¹⁰ or more, nearly all too low, as were all 7 at attractive centres.", "barriers": "Missed. The cross-sections' own had a value for only 11, which missed by 0.02 eV on average, or as much as their size. Of the 16 classical barriers on the curves, 8 were under 0.1 eV, and the rest were 0.12 to 2.3 eV. So a high barrier or a small cross-section here doesn't show that the real capture is slow."}, "known_error": "A random sample, of 69 levels of 25 defects, was repeated in HSE06 in a cell about twice as large, at one k-point. In gaps over 2 eV the levels moved by 0.3% of the gap on average, the relaxation energies by 1.5% of their mean and the barriers by 5% of theirs. In narrower gaps those were 1.3%, 7% and 27%, the last mostly in a few cases. Cross-sections typically moved under twofold, but at worst by over 10⁵ (in Ge). By the later, fuller set of those repeats, about one in nine distances between the minima, and one in seven Huang–Rhys factors, moved by 10% or more. Searching 26 crossings in all coordinates changed their barriers by about 20% of their mean, and lowered 5 by over 0.1 eV. In a small cell, VASP's HSE06 repeated 172 sums of the two relaxation energies to 0.3% of their mean in the wider gaps, and to 0.5% in the narrower. In one more it ended in another electronic state, and was 55% higher. A barrier that rests on an extended curve is rough. Searching 47 defects again, with three times the random moves, found a state that was over 0.1 eV lower at 5 of their 154 stable charges (3%), all in oxides.", "definitions": "Q is the mass-weighted distance along the straight line from the higher charge's minimum (x = 0) to the lower's (x = 1). A charge's relaxation energy is its energy at the other's structure above its own minimum. Its phonon energy is from the cell's curvature along Q about that minimum, and its Huang–Rhys factor counts the phonons in its relaxation. A barrier on the curves is the least classical energy at which the two states meet, with the carrier at its band's edge. Tunnelling or a crossing off the line can make a real activation energy far lower, and a repulsive centre's field adds to it. Marcus's is (released − λ)²/4λ, for the mean relaxation energy λ, where the two are within twofold. A capture is inverted if it releases more than the final charge's relaxation energy. Light's energies are vertical ones, between the level and that band's edge. They're given where they lie in the gap and both charges keep the carrier on the defect, and don't show that it glows. A width is at half height, for a Gaussian. It takes one vibration along the line for all those in the cell, and so is narrower than they would give wherever soft and stiff ones both take part. A cross-section is for direct capture by many phonons alone, into one final structure, and is the coefficient over √(3kT/m), with the density-of-states mass. It leaves out capture through excited or hydrogen-like states, other vibrations, Auger capture and light, so a real one can be far larger. The carrier is taken to be in its band, though many oxides trap holes by themselves. A host's atom between the sites, with an empty site beside it, has sometimes just swung aside by about 1 Å, with its bonds whole. A small v is a vacancy.", "notes_with_values_in_HSE06_unless_they_name_another_method": ["Some of these results are doubtful; see the notes after them."], "band_gap_eV": {"HSE06": 7.82, "DD-r²SCAN": 10.58, "HISS": 8.97, "r²SCAN": 6.61}, "level_above_valence_band_eV": {"HSE06": 4.02, "DD-r²SCAN": 6.15, "HISS": 5.06, "r²SCAN": 3.02}, "distance_between_the_minima_u½Å": {"HSE06": 8.78, "DD-r²SCAN": 9.09, "HISS": 9.31, "r²SCAN": 9.38}, "longest_move_of_an_atom_Å": {"HSE06": 0.52, "DD-r²SCAN": 0.52, "HISS": 0.55, "r²SCAN": 0.56}, "part_of_each_relaxation_energy_from_ions_beyond_the_cell_eV": 0.33, "states": [{"charge": 1, "net_spin_μB": 2, "relaxation_energy_eV": {"HSE06": 1.8, "DD-r²SCAN": 2.14, "HISS": 2.08, "r²SCAN": 1.6}, "phonon_energy_meV": {"HSE06": 20, "DD-r²SCAN": 21, "HISS": 21, "r²SCAN": 20}, "Huang_Rhys_factor": {"HSE06": 76.0, "DD-r²SCAN": 89.0, "HISS": 86.0, "r²SCAN": 65.0}}, {"charge": 0, "net_spin_μB": 1, "structure_in_HSE06": "One Ir lies between the sites, with 2 O at 1.97 to 2.11 Å and 1 Si at 2.25 Å.", "relaxation_energy_eV": {"HSE06": 1.96, "DD-r²SCAN": 1.93, "HISS": 1.93, "r²SCAN": 1.97}, "phonon_energy_meV": {"HSE06": 23, "DD-r²SCAN": 22, "HISS": 22, "r²SCAN": 22}, "Huang_Rhys_factor": {"HSE06": 74.0, "DD-r²SCAN": 74.0, "HISS": 74.0, "r²SCAN": 78.0}}], "electron_capture": {"reaction": "Ir_i(+1) + e⁻ → Ir_i(0)", "centre": "attractive", "energy_released_eV": {"HSE06": 3.8, "DD-r²SCAN": 4.44, "HISS": 3.92, "r²SCAN": 3.59}, "barrier_rests_on_an_extended_curve_in": "DD-r²SCAN and HISS", "barrier_on_the_curves_eV": {"DD-r²SCAN": "1.2 to 1.9, by where the extension begins"}, "Marcus's_barrier_eV": {"HSE06": 0.49, "DD-r²SCAN": 0.71, "HISS": 0.46, "r²SCAN": 0.46}, "emitted_light_eV": {"HSE06": 1.85, "DD-r²SCAN": 2.5, "HISS": 1.99, "r²SCAN": 1.62}, "its_width_at_0_K_eV": {"HSE06": 0.51, "HISS": 0.51, "r²SCAN": 0.5}, "absorbed_light_that_frees_the_carrier_eV": {"HSE06": 5.6, "DD-r²SCAN": 6.57, "HISS": 5.99, "r²SCAN": 5.19}, "doubts_on_the_cross_section": "With the coupling at Ir_i(+1) instead, HSE06 gives 4.5e-22 cm². An attractive centre often captures much faster through its hydrogen-like states.", "direct_multiphonon_cross_section_at_300_K_cm²": {"HSE06": 7.4e-20, "HISS": 1.1e-20, "r²SCAN": 1.6e-18}, "its_range_among_the_hybrids_in_decades": 0.8, "in_HSE06": {"coupling_eV_per_u½Å": 0.028, "coupling_taken_at": "Ir_i(0)", "Sommerfeld_factor_at_300_K": 25.0, "coefficient_at_300_K_cm³_per_s": 1.2e-12, "cross_section_cm²": {"150 K": 7.8e-20, "450 K": 1.1e-19}, "its_activation_energy_near_300_K_eV": 0.01}}, "hole_capture": {"reaction": "Ir_i(0) + h⁺ → Ir_i(+1)", "centre": "neutral", "energy_released_eV": {"HSE06": 4.02, "DD-r²SCAN": 6.15, "HISS": 5.06, "r²SCAN": 3.02}, "barrier_rests_on_an_extended_curve_in": "HSE06 and DD-r²SCAN", "barrier_on_the_curves_eV": {"DD-r²SCAN": "over 2.5", "HISS": "not found, as too few points count"}, "Marcus's_barrier_eV": {"HSE06": 0.61, "DD-r²SCAN": 2.08, "HISS": 1.16, "r²SCAN": 0.21}, "emitted_light_eV": {"HSE06": 2.22, "DD-r²SCAN": 4.01, "HISS": 2.98, "r²SCAN": 1.42}, "its_width_at_0_K_eV": {"HSE06": 0.53, "DD-r²SCAN": 0.54, "HISS": 0.54, "r²SCAN": 0.52}, "absorbed_light_that_frees_the_carrier_eV": {"HSE06": 5.97, "DD-r²SCAN": 8.08, "HISS": 6.99, "r²SCAN": 4.99}, "direct_multiphonon_cross_section_at_300_K_cm²": {"HSE06": 1e-24, "DD-r²SCAN": "under 1e-24", "r²SCAN": 6.1e-20}, "in_HSE06": {"coupling_eV_per_u½Å": 0.0032, "coupling_taken_at": "Ir_i(+1)", "Sommerfeld_factor_at_300_K": 1.0, "coefficient_at_300_K_cm³_per_s": 6e-18, "cross_section_cm²": {"150 K": "under 1e-24", "450 K": 3.1e-24}}}, "agreement_between_methods": {"the_level_lies": {"in the gap's upper half": "HSE06, DD-r²SCAN and HISS", "in the gap's lower half": "r²SCAN"}, "the_lower_barrier_on_the_curves_is": {"the electron's": "HSE06", "the hole's": "r²SCAN"}, "the_electron's_capture_is": {"inverted": "HSE06, DD-r²SCAN, HISS and r²SCAN"}, "the_hole's_capture_is": {"inverted": "HSE06, DD-r²SCAN, HISS and r²SCAN"}, "range_of_λ_among_the_hybrids_as_percent_of_its_mean": 8}, "atoms_in_HSE06": {"orbital_that_takes_the_carrier": "By Löwdin's projections at x = 0.4 and one k-point, which can make like atoms differ, it has 80% on Ir1 (mostly d), and 0% on the half of the atoms that is furthest from the defect.", "bonds_and_near_distances_that_change_most_Å_from_+1_to_0": ["Si1–Ir1 2.889 → 2.252", "O4–Ir1 2.540 → 2.908", "Si1–O2 1.670 → 2.025", "O3–Ir1 2.496 → 2.819", "O2–Ir1 2.086 → 1.972", "O6–Si1 1.591 → 1.637"], "columns": "atom | place at x = 0, in Å from the defect's middle | move to x = 1, in Å | moments at x = 0 and 1, in μB | Bader charges likewise", "nearest_atoms": ["Ir1 | 0.00 0.00 0.00 | -0.33 0.15 0.05 | 1.67 0.87 | 0.62 -0.11", "O1 | 1.79 -1.02 0.30 | -0.30 0.14 -0.03 | 0.01 0.01 | -1.60 -1.61", "O2 | -1.81 1.01 -0.20 | -0.11 0.05 -0.48 | 0.01 0.03 | -1.60 -1.44", "O3 | 0.25 1.97 -1.51 | 0.09 0.36 -0.10 | 0.06 0.00 | -1.65 -1.69", "O4 | 0.44 -1.57 -1.95 | 0.03 -0.09 -0.13 | 0.07 0.01 | -1.65 -1.68", "O5 | -1.72 -0.40 2.10 | -0.26 -0.16 0.42 | 0.05 0.00 | -1.67 -1.67", "Si1 | -2.71 0.24 0.98 | 0.36 -0.14 0.07 | 0.01 0.00 | 3.35 3.18", "O6 | -3.55 -0.90 0.25 | 0.16 -0.05 0.08 | 0.00 0.00 | -1.67 -1.67", "O7 | -3.62 1.36 1.65 | 0.39 0.03 -0.12 | 0.00 0.00 | -1.67 -1.67"]}, "curves_in_HSE06": {"columns": "x | Q in u½Å | the cell's energy in eV above its own minimum, of Ir_i(+1) | of Ir_i(0). Brackets mark a point that the curve leaves out, as one charge's electrons are changing their state there or before it, and a dash one that wasn't obtained.", "points": ["-0.71 | -6.26 | 2.623 | 5.146", "-0.54 | -4.74 | 1.418 | 3.809", "-0.37 | -3.24 | 0.620 | 2.829", "-0.22 | -1.95 | 0.210 | 2.220", "0.00 | 0.00 | 0.000 | 1.624", "0.20 | 1.76 | 0.126 | 1.266", "0.40 | 3.51 | 0.403 | 0.917", "0.60 | 5.27 | 0.705 | 0.521", "0.80 | 7.02 | 1.020 | 0.160", "1.00 | 8.78 | 1.467 | 0.000", "1.20 | 10.50 | 2.190 | 0.210", "1.32 | 11.63 | (2.900) | 0.625", "1.47 | 12.91 | – | 1.426", "1.61 | 14.17 | – | 2.629"]}, "host_crystal": {"primitive_cell_Å": ["4.9192 0.0000 0.0000", "-2.4596 4.2602 0.0000", "0.0000 0.0000 5.4160"], "supercell_matrix": [[-2, 1, 0], [-2, -3, 0], [2, 1, 2]], "nearest_image_Å": 13, "means_over_directions_in_r²SCAN": {"optical_permittivity": 2.4, "static_permittivity": 4.5, "mean_longitudinal_optical_phonon_meV": 124}, "masses_of_one_band_and_valley_in_HSE06": {"electron": {"density_of_states": 0.49, "harmonic_mean": 0.49}, "hole": {"density_of_states": 4.2, "harmonic_mean": 3.0}}}, "notes_on_the_results": {"notes_with_values_in_HSE06_unless_they_name_another_method": ["This Ir_i(+1) lies 0.05 eV above the lowest that was found at that charge. The level between the two charges' lowest states is at 4.07 eV from the valence band's edge.", "In DD-r²SCAN the carrier changes its orbital on the defect between the minima. The curves keep to one orbital, so barriers beyond that change are less sure.", "A level that involves a strongly relaxed state can depend on the cell. "]}, "run_times": ["HSE06 relaxation and search for lower electronic states in our DFT code, 3 runs (145 atoms): 22 to 35 s each on one H200.", "HSE06 in our DFT code: both charges' relaxations, the points of both curves, and the searches for lower electronic states (145 atoms): 235 s on one H200.", "HSE06 relaxation of the perfect supercell, and band edges in the primitive cell, in our DFT code (144 atoms): 15 s on one H200.", "HSE06 electron–phonon couplings with the band edges in our DFT code (145 atoms): 153 s on one H200.", "DD-r²SCAN in our DFT code: both charges' relaxations, the points of both curves, and the searches for lower electronic states (145 atoms): 442 s on one H100.", "DD-r²SCAN relaxation of the perfect supercell, and band edges in the primitive cell, in our DFT code (144 atoms): 16 s on one H200.", "HISS in our DFT code: both charges' relaxations, the points of both curves, and the searches for lower electronic states (145 atoms): 320 s on one H200.", "HISS relaxation of the perfect supercell, and band edges in the primitive cell, in our DFT code (144 atoms): 24 s on one H200.", "r²SCAN in our DFT code: both charges' relaxations, the points of both curves, and the searches for lower electronic states (145 atoms): 1,239 s on 32 vCPUs (Intel Xeon).", "r²SCAN relaxation of the perfect supercell, and band edges in the primitive cell, in our DFT code (144 atoms): 10 s on 32 vCPUs (AMD EPYC)."]}